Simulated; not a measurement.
{"formula": "YZrMn4Ge4", "space_group": "P4/mmm", "property": "magnetocrystalline anisotropy and orbital moments", "method": {"name": "r²SCAN with spin–orbit coupling, in the projected form, by second variation, summed by tetrahedra, without the spins' canting", "program": "dft", "known_error": "On 20 ferromagnetic metals in our tests, given their measured structures and orders, it had the measured easy direction for 16 and the anisotropy constant within a factor of two for 10, but another order can reverse its sign. r²SCAN has no unique form for spins that can tilt. On 60 random magnets with small cells, in the DFT code but with smearing, older PAW data and coarser k-meshes, the spin–orbit part in its multicollinear form, which we trust less, differed from the projected form's by a median of 21%, and had the other sign for 6."}, "notes": ["In the calculated order, spins are opposed in all of the Mn–Mn pairs at 2.80 Å and in none at 3.96 Å. The real crystal's pattern can be another.", "The anisotropy is for 0 K, and includes the dipolar energy. We haven't tested the orbital moments against measurements.", "The remaining notes are on the crystal's structure and ground state.", "r²SCAN can give a metal moments that are too large, or that the real one lacks, and can choose the wrong order.", "r²SCAN's large moments on Mn made several metals' volumes over 5% too large in our tests."], "structure": {"cell": {"a": 3.956, "c": 11.007}, "sites": [["Y", "1a", 0, 0, 0], ["Zr", "1d", 0.5, 0.5, 0.5], ["Mn", "4i", 0, 0.5, 0.2549], ["Ge", "2g", 0, 0, 0.3903], ["Ge", "2h", 0.5, 0.5, 0.1161]], "relaxed_in": "r²SCAN", "starting_structure": "a calculated one, made by putting other elements into a structure from the Materials Project or the Crystallography Open Database and relaxing it with the learned potential PET-OMat"}, "values": {"anisotropy_constant_MJ_per_m3": 0.42, "anisotropy_energy_meV_per_magnetic_atom": 0.11, "easy_axis": "c", "direction_is_clear_of_the_k_point_error": true, "orbital_moments_μB": {"spins along c": {"Mn": 0.011}, "spins along a": {"Mn": 0.018}}}, "ground_state": {"method": "r²SCAN", "program": "dft", "energy_above_hull_meV_per_atom": 58, "magnetic_order": "antiferromagnetic"}, "notes_on_the_results": {"notes": ["Spin–orbit coupling is added to the collinear state by second variation. In r²SCAN the spin moments within atomic spheres are Mn ±3.42 μB.", "The easy axis is c. Spins at right angles to it, along a, cost 0.114 meV per magnetic atom more, so K = 0.42 MJ/m³, to within about 0.03 from the k-points and how they are summed.", "In meV per magnetic atom, the energy along a less that along c is made of +0.038 from spin–orbit coupling in second variation with smearing, +0.015 from removing the smearing and +0.060 from the dipolar fields between the atoms (without a sample's shape). Half the change in each element's spin–orbit energy is Y +0.004, Zr +0.012, Mn +0.015, Ge +0.007. That splits what two elements cause together equally between them, and would add up to the first part if second order were exact.", "Orbital moments are means over a site's atoms, projected on orthogonalised (Löwdin) atomic orbitals, in second variation, and positive where parallel to the atom's spin.", "The dipolar part is summed over the spin density of the run without spin–orbit coupling. It leaves out each atom's field on itself, taking an atom to be all the points that lie nearest to it. With touching spheres as the atoms, it would be +0.058 meV per magnetic atom, in place of +0.060.", "In its projected form, r²SCAN sees the spin density only along the direction that is being tested, so a tilt of the spins away from that direction has no exchange field. Symmetry lets the spins cant when they lie along some of these directions. The projected form leaves out the energy of that canting, which can exceed the whole anisotropy, and reverse its sign.", "The finest k-mesh has 2,304 points. The directions' energies are summed on it by tetrahedra, which have no smearing but converge more slowly with the k-mesh. The density, the spin and orbital moments and the elements' shares have a Gaussian smearing of 0.1 eV. The PAW data and the cutoff, of 528 eV, are the defaults of the DFT code."]}, "run_times": {"this_property": ["r²SCAN single point (10 atoms, 288 k-points, spin-polarised): 18 s on 8 vCPUs (Intel Xeon).", "NumPy and SciPy, dipolar sum over the spin density: 4 s on 8 vCPUs (Intel Xeon).", "r²SCAN single point with force-theorem magnetic anisotropy, continued from the converged state (10 atoms, 288 k-points, 2,304-point k-mesh for the non-self-consistent bands, spin-polarised): 2.7 min on 8 vCPUs (Intel Xeon).", "Together these used 25 vCPU-minutes."]}}